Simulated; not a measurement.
{"material": "amorphous SiO₂/largely crystalline HfO₂ with an oxide layer of 50% Be and 50% Nb, at 10.9×10¹⁴ cations/cm²", "family": "thinner and thicker dipole layers between amorphous silica and largely crystalline hafnia", "design": {"dopant": "Nb", "codopant": "Be", "share": 50, "cations": 12}, "added_cations_1e14_per_cm2": {"Be": 5.44, "Nb": 5.44}, "method": "Learned potentials made this structure. NEP89 quenched the two films, and PET-MAD relaxed them, and then, with every mass set to 25 u, melted the middle of the stack at 5000 K, held it at 3200 K for 4.5 ps, cooled it to 1400 K in 9 ps and then to 100 K, and relaxed it. r²SCAN at 500 eV (PAW, Γ point, dipole correction) then relaxed it for up to 12 steps, towards 0.12 eV/Å. Atoms tagged 0 stayed where the potentials put them, and those tagged 2 moved as one body. The undoped stacks' and crystalline oxides' values were calculated beforehand in the DFT code, with the same PAW files. A threshold shift is the vacuum step of a blank, which is the same stack with a layer of HfO₂, less this stack's. The blank's layer has as many cations as this one. What HSE06 adds to the blank is taken from a blank with eight. No cell was tested for whether bonds still join the silica to the hafnia.", "check_against_measurements": "At this dose the method failed its check. With La, Al and Y, mean shifts from the blank were 0.37 V off, where predicting no shift gives 0.29, though the three came out in the measured order. From the stack with no layer, which wasn't the check's zero, they were 0.20 V off. The measured values were interpolated or scaled from other doses, and the other elements and quantities are unchecked at this one. No measured shift was compared for Be. No measured shift was compared for Nb.", "limits": "There is no silicon channel, gate metal or fixed charge, and the layer was put at the interface by hand. The potentials have no explicit long-range electrostatics. PET-MAD's energies favour large dipoles more than r²SCAN's do, so it probably exaggerates differences between layers. The slab's free faces can set its gap. The melt's height is fixed by an assumed volume for each oxide, which the added thickness mostly repeats.", "note": "This is one small glass. Its step scatters from glass to glass by 0.6 to 1.2 V, depending on the layer, so only the mean of many is a prediction. A state's shares are as the DFT code divides it among the atoms, and another division would give other shares.", "zero_of_the_shifts": "The blank only adds HfO₂ to HfO₂, which should shift nothing, yet its vacuum step lies 0.41 ± 0.05 V from that of the stack with no layer, for an unknown cause. So the zero of these shifts is unsure by about that much, and those from the blank were mostly more negative than the measured ones. This layer's mean shift is negative from the blank and positive from the stack with no layer, so the calculation doesn't show which way it moves a threshold.", "threshold_shift_of_all_cells_V": {"mean": -0.128, "standard_error": 0.07, "cells": 126, "mean_from_the_stack_with_no_layer": 0.292}, "r2SCAN": {"vacuum_step_hafnia_less_silica_eV": -2.125, "slab_gap_eV": 2.761, "highest_filled_state_shares": {"Si": 0.03, "O": 0.94, "Hf": 0.01, "Nb": 0.01, "Be": 0.02}, "lowest_empty_state_shares": {"Si": 0.01, "O": 0.32, "Hf": 0.02, "Nb": 0.65, "Be": 0.01}, "threshold_shift_V": 0.696, "largest_force_left_eV_per_angstrom": 0.105, "dopants": {"Be": {"effective_coordination_number": 3.63, "oxygen_bond_angstrom": 1.623, "share_of_its_oxygens_on_Si": 0.42, "share_of_its_oxygens_on_Hf": 0.37}, "Nb": {"effective_coordination_number": 4.95, "oxygen_bond_angstrom": 1.946, "share_of_its_oxygens_on_Si": 0.22, "share_of_its_oxygens_on_Hf": 0.48}}, "Si_O_Si_bridges": 41, "oxygens_on_one_Si": 14, "O_O_bonds": 0}, "structure_from_the_learned_potentials": {"cell_angstrom": [10.5, 10.5, 30.0], "elements": "Si Si O O O Si O Si Si O O Si O O Si O O O O O O Si O O Si Si Si Si O O O Si O O O O Si O Si O O O O O Si O O O Si O O Si O Si O O Si O O O Si O Si O O O O O Si O Si O O O O Hf O Hf O Hf O O Hf O Hf Hf O O Hf O O O Hf O Hf O Hf O O O Hf O Hf O Hf Hf O Hf O O O O O O O O O O O O Hf O O O O Hf Hf O O Hf O O O Hf Hf Hf O Hf O O Hf O O O O O Nb O O Nb O O O Be O Be Be O Nb Be O O Nb O Be Nb Be O O Nb O O O O O O O", "tags": "011011000100011110110110101111011001110111111100100100111010000011000100212111112222122221121212211111221112212111212121221212121222212221112211111111111111111111111111111111111", "positions_angstrom": [[5.265, 9.789, 6.377], [7.662, 5.674, 9.407], [1.492, 9.214, 14.435], [4.364, 3.748, 6.782], [8.682, 5.089, 10.541], [0.255, 0.306, 17.315], [2.082, 4.79, 7.432], [4.171, 7.804, 8.39], [0.012, 1.104, 7.104], [3.374, 9.623, 12.052], [4.382, 6.175, 8.11], [0.307, 8.926, 6.112], [2.952, 1.602, 7.587], [10.159, 2.886, 11.309], [9.003, 8.632, 11.51], [3.674, 5.487, 14.985], [6.581, 5.462, 12.489], [5.263, 8.869, 7.754], [6.229, 5.471, 18.735], [8.122, 9.967, 11.984], [6.665, 4.502, 8.903], [3.834, 8.11, 11.584], [1.806, 2.929, 9.328], [0.81, 10.486, 6.216], [0.169, 1.997, 12.596], [8.231, 9.89, 6.349], [0.152, 9.558, 13.619], [6.646, 6.884, 11.764], [2.824, 4.209, 12.612], [1.571, 1.255, 12.216], [0.596, 0.721, 8.602], [6.727, 3.846, 12.573], [5.709, 4.408, 16.597], [3.448, 6.298, 5.741], [4.139, 8.991, 5.451], [8.069, 7.516, 12.236], [2.931, 0.609, 11.596], [6.812, 3.076, 11.1], [2.056, 1.378, 8.92], [2.815, 7.044, 12.305], [9.24, 8.349, 9.946], [10.367, 2.926, 13.895], [6.69, 6.736, 10.159], [5.277, 3.452, 13.187], [10.186, 4.416, 10.569], [4.005, 1.755, 11.891], [1.498, 8.148, 5.321], [10.365, 4.466, 8.909], [1.354, 2.719, 16.156], [6.758, 9.815, 5.691], [2.825, 8.132, 7.532], [5.832, 3.456, 9.83], [8.307, 6.558, 8.202], [2.994, 7.885, 5.924], [3.874, 8.026, 9.957], [2.781, 0.46, 9.99], [4.084, 3.368, 12.08], [8.932, 0.849, 6.741], [10.479, 8.737, 12.216], [9.318, 9.075, 5.423], [3.603, 5.219, 7.002], [0.397, 2.699, 6.994], [4.455, 2.186, 7.388], [5.073, 0.924, 6.552], [4.52, 4.021, 10.63], [0.754, 5.344, 11.257], [5.297, 2.321, 8.788], [10.45, 8.149, 7.531], [1.056, 3.74, 8.102], [5.38, 7.834, 12.043], [9.045, 8.014, 8.36], [8.076, 9.159, 7.782], [2.07, 5.732, 24.619], [4.268, 7.99, 14.301], [9.065, 5.732, 24.616], [7.311, 0.595, 17.084], [8.98, 4.635, 20.962], [3.94, 6.028, 20.507], [2.244, 2.694, 17.516], [7.447, 1.009, 20.608], [9.059, 2.922, 24.675], [2.064, 0.481, 24.625], [0.316, 1.773, 24.253], [0.32, 0.52, 22.669], [9.168, 3.235, 18.883], [9.072, 9.611, 23.156], [9.07, 0.483, 24.627], [0.316, 3.246, 22.867], [3.818, 7.022, 24.251], [2.137, 9.767, 20.922], [5.588, 10.21, 20.873], [5.567, 8.172, 24.678], [7.243, 5.853, 20.484], [5.563, 0.481, 24.612], [2.056, 8.553, 19.16], [7.325, 0.514, 22.669], [2.068, 4.359, 23.148], [0.207, 9.607, 19.355], [2.144, 4.63, 21.051], [1.912, 1.814, 20.62], [5.451, 3.552, 18.406], [5.636, 7.252, 20.856], [9.063, 4.357, 23.149], [7.303, 5.768, 22.669], [0.329, 5.792, 20.518], [3.673, 0.711, 20.578], [3.755, 10.132, 18.88], [5.56, 4.362, 23.152], [2.07, 2.924, 24.676], [8.963, 9.865, 21.046], [2.068, 8.174, 24.677], [7.334, 9.429, 15.701], [1.511, 9.744, 17.349], [9.216, 1.976, 20.649], [7.322, 8.492, 22.866], [7.616, 10.411, 18.989], [5.563, 5.73, 24.63], [0.01, 1.422, 18.542], [3.805, 0.512, 22.664], [9.359, 9.98, 17.042], [5.568, 9.603, 23.148], [5.56, 2.922, 24.676], [2.029, 7.047, 20.556], [3.818, 8.488, 22.858], [10.015, 0.574, 13.248], [3.812, 1.772, 24.245], [2.329, 3.369, 19.343], [3.814, 3.236, 22.85], [5.586, 4.671, 21.047], [7.317, 7.021, 24.253], [0.32, 8.492, 22.856], [0.322, 5.769, 22.664], [7.31, 3.242, 22.857], [0.253, 0.673, 20.564], [0.32, 7.026, 24.247], [2.069, 9.61, 23.15], [3.822, 5.765, 22.667], [5.56, 8.702, 19.384], [2.328, 7.653, 16.221], [9.102, 7.165, 20.938], [7.313, 1.775, 24.247], [9.072, 8.172, 24.679], [3.911, 7.602, 19.035], [0.455, 4.204, 19.218], [5.803, 6.93, 16.13], [5.512, 1.447, 17.39], [7.441, 5.913, 17.029], [1.42, 5.687, 13.914], [7.953, 1.303, 14.989], [7.772, 10.291, 13.856], [3.832, 9.928, 16.086], [10.483, 3.64, 16.358], [8.523, 7.356, 16.674], [2.587, 4.387, 14.221], [0.636, 1.215, 16.011], [4.512, 0.101, 17.454], [1.872, 5.56, 12.249], [5.943, 10.002, 13.911], [9.162, 8.391, 19.561], [2.255, 9.278, 15.999], [0.118, 7.261, 18.951], [8.556, 5.106, 18.423], [5.33, 8.854, 15.489], [7.409, 7.735, 19.097], [4.962, 5.535, 15.847], [8.945, 3.149, 15.197], [8.814, 8.774, 16.06], [5.742, 9.414, 17.472], [8.195, 4.819, 15.692], [2.575, 7.01, 14.515], [4.236, 2.351, 19.666], [7.084, 2.693, 19.472], [3.745, 4.739, 18.915], [2.298, 3.12, 14.971], [9.317, 9.099, 14.504], [7.911, 3.411, 13.541], [8.334, 2.406, 17.137]]}, "structure_after_r2SCAN": {"cell_angstrom": [10.5, 10.5, 30.0], "elements": "Si Si O O O Si O Si Si O O Si O O Si O O O O O O Si O O Si Si Si Si O O O Si O O O O Si O Si O O O O O Si O O O Si O O Si O Si O O Si O O O Si O Si O O O O O Si O Si O O O O Hf O Hf O Hf O O Hf O Hf Hf O O Hf O O O Hf O Hf O Hf O O O Hf O Hf O Hf Hf O Hf O O O O O O O O O O O O Hf O O O O Hf Hf O O Hf O O O Hf Hf Hf O Hf O O Hf O O O O O Nb O O Nb O O O Be O Be Be O Nb Be O O Nb O Be Nb Be O O Nb O O O O O O O", "tags": "011011000100011110110110101111011001110111111100100100111010000011000100212111112222122221121212211111221112212111212121221212121222212221112211111111111111111111111111111111111", "positions_angstrom": [[5.265, 9.789, 6.377], [7.635, 5.7, 9.395], [1.444, 9.422, 14.338], [4.364, 3.748, 6.782], [8.659, 5.152, 10.538], [0.186, 0.544, 17.122], [2.082, 4.79, 7.432], [4.171, 7.804, 8.39], [0.012, 1.104, 7.104], [3.384, 9.72, 12.052], [4.382, 6.175, 8.11], [0.307, 8.926, 6.112], [2.952, 1.602, 7.587], [10.159, 2.985, 11.267], [8.984, 8.726, 11.459], [3.647, 5.746, 14.894], [6.551, 5.568, 12.446], [5.263, 8.869, 7.754], [6.255, 5.859, 18.518], [8.113, 10.083, 11.86], [6.665, 4.502, 8.903], [3.816, 8.207, 11.566], [1.809, 2.93, 9.325], [0.81, 10.486, 6.216], [0.187, 2.154, 12.558], [8.231, 9.89, 6.349], [0.114, 9.761, 13.512], [6.629, 6.984, 11.716], [2.822, 4.371, 12.587], [1.57, 1.345, 12.237], [0.596, 0.721, 8.602], [6.694, 3.96, 12.509], [5.758, 4.73, 16.396], [3.448, 6.298, 5.741], [4.139, 8.991, 5.451], [8.041, 7.634, 12.209], [2.934, 0.703, 11.608], [6.778, 3.116, 11.087], [2.056, 1.378, 8.92], [2.758, 7.172, 12.268], [9.248, 8.364, 9.93], [10.413, 3.122, 13.844], [6.664, 6.788, 10.118], [5.262, 3.574, 13.163], [10.173, 4.51, 10.549], [3.98, 1.871, 11.905], [1.498, 8.148, 5.321], [10.365, 4.466, 8.909], [1.291, 2.959, 16.11], [6.758, 9.815, 5.691], [2.825, 8.132, 7.532], [5.806, 3.475, 9.81], [8.307, 6.558, 8.202], [2.994, 7.885, 5.924], [3.86, 8.075, 9.946], [2.788, 0.506, 10.014], [4.056, 3.486, 12.066], [8.932, 0.849, 6.741], [10.459, 8.89, 12.151], [9.318, 9.075, 5.423], [3.603, 5.219, 7.002], [0.397, 2.699, 6.994], [4.455, 2.186, 7.388], [5.073, 0.924, 6.552], [4.502, 4.083, 10.596], [0.727, 5.453, 11.236], [5.297, 2.321, 8.788], [10.45, 8.149, 7.531], [1.056, 3.74, 8.102], [5.363, 7.919, 12.021], [9.045, 8.014, 8.36], [8.076, 9.159, 7.782], [2.108, 6.214, 24.405], [4.131, 8.251, 14.189], [9.104, 6.214, 24.402], [7.199, 0.878, 16.87], [9.023, 5.112, 20.784], [3.99, 6.467, 20.262], [2.168, 2.862, 17.471], [7.516, 1.446, 20.398], [9.097, 3.405, 24.461], [2.102, 0.964, 24.411], [0.355, 2.256, 24.039], [0.359, 1.002, 22.456], [9.257, 3.578, 18.534], [9.11, 10.093, 22.942], [9.108, 0.966, 24.413], [0.354, 3.729, 22.653], [3.856, 7.504, 24.038], [2.228, 10.194, 20.744], [5.608, 10.631, 20.709], [5.605, 8.654, 24.465], [7.29, 6.262, 20.266], [5.601, 0.964, 24.398], [2.213, 8.998, 18.902], [7.363, 0.997, 22.455], [2.106, 4.842, 22.934], [0.33, 9.876, 19.279], [2.188, 5.089, 20.841], [1.942, 2.224, 20.416], [5.493, 3.932, 18.242], [5.717, 7.681, 20.652], [9.101, 4.84, 22.936], [7.342, 6.25, 22.456], [0.344, 6.194, 20.289], [3.712, 1.124, 20.374], [3.742, 10.556, 18.663], [5.599, 4.844, 22.938], [2.108, 3.406, 24.462], [8.984, 10.348, 20.807], [2.106, 8.656, 24.464], [7.288, 9.655, 15.534], [1.483, 10.054, 17.158], [9.282, 2.416, 20.379], [7.36, 8.975, 22.653], [7.443, 10.772, 18.808], [5.601, 6.212, 24.416], [-0.07, 1.633, 18.335], [3.844, 0.995, 22.45], [9.316, 10.147, 16.965], [5.606, 10.086, 22.934], [5.598, 3.404, 24.462], [2.047, 7.467, 20.224], [3.857, 8.971, 22.645], [9.954, 0.764, 13.152], [3.851, 2.255, 24.032], [2.373, 3.785, 19.181], [3.853, 3.718, 22.637], [5.62, 5.104, 20.824], [7.355, 7.504, 24.04], [0.359, 8.975, 22.643], [0.36, 6.252, 22.451], [7.348, 3.724, 22.643], [0.292, 1.058, 20.352], [0.358, 7.508, 24.034], [2.107, 10.092, 22.936], [3.86, 6.248, 22.454], [5.707, 9.14, 19.212], [2.316, 7.93, 16.183], [9.15, 7.629, 20.769], [7.351, 2.258, 24.034], [9.111, 8.654, 24.465], [4.041, 8.031, 18.84], [0.49, 4.577, 19.036], [5.785, 7.224, 15.907], [5.459, 1.78, 17.161], [7.438, 6.175, 16.798], [1.368, 5.87, 13.886], [7.892, 1.515, 14.815], [7.727, 10.488, 13.701], [3.76, 10.235, 15.892], [10.414, 3.846, 16.417], [8.507, 7.589, 16.409], [2.585, 4.624, 14.181], [0.532, 1.476, 15.832], [4.453, 0.449, 17.22], [1.842, 5.712, 12.22], [5.886, 10.211, 13.735], [9.236, 8.745, 19.312], [2.239, 9.558, 15.832], [0.008, 7.536, 18.659], [8.563, 5.418, 18.196], [5.26, 9.119, 15.309], [7.465, 8.095, 18.856], [4.967, 5.841, 15.675], [8.919, 3.341, 15.058], [8.753, 9.022, 15.899], [5.674, 9.752, 17.24], [8.235, 5.039, 15.494], [2.481, 7.234, 14.472], [4.286, 2.777, 19.493], [7.137, 3.103, 19.234], [3.78, 5.148, 18.686], [2.276, 3.397, 14.978], [9.275, 9.32, 14.386], [7.942, 3.562, 13.408], [8.272, 2.648, 16.909]]}, "run_times": ["melt and quench of 2 cells with the learned potential PET-MAD, 64 runs (177 atoms): 2,100 to 5,420 s each on 4 vCPUs (AMD EPYC, Intel Xeon).", "r²SCAN relaxation, 127 runs (177 atoms): 115 to 738 s each on 16 vCPUs (AMD EPYC, Intel Xeon).", "HSE06 single point, 4 runs (177 atoms): 435 to 541 s each on 16 vCPUs (AMD EPYC)."]}